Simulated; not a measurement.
{"formula": "Zr6Ru7Ga16", "space_group": "Fm-3m", "property": "vacancy", "of": {"defect": "Zr vacancy", "charge": 0}, "method": {"name": "r²SCAN supercell, relaxed in a fixed cell", "program": "dft", "known_error": "In 25 pure metals the vacancy's energy was 0.3 eV from the measured one on average and up to 1.1 eV off; no alloy or metallic compound was checked, and of magnetic compounds only two oxides, whose O vacancies were 0.3 and 0.9 eV too high."}, "notes": ["It is in a supercell of 58 atoms that repeats every 8.7 Å.", "In the compound the chemical potential of Zr is at most its element's, and wherever it is lower, the vacancy costs less by as much."], "values": {"formation_energy_with_its_atom_put_in_its_element_eV": 2.01, "the_same_with_no_atom_moved_eV": 3.1, "element_as": "ω-Zr (space group P6/mmm, lower in r²SCAN than its usual form)", "change_of_net_moment_muB": 0.0}, "structure": {"cell": {"a": 12.322}, "sites": [["Zr", "24e", 0.2833, 0, 0], ["Ru", "4a", 0, 0, 0], ["Ru", "24d", 0, 0.25, 0.25], ["Ga", "32f", 0.1238, 0.1238, 0.1238], ["Ga", "32f", 0.3445, 0.3445, 0.3445]], "relaxed_in": "r²SCAN", "starting_structure": "a calculated one from the Materials Project"}, "ground_state": {"method": "r²SCAN", "program": "dft", "energy_above_hull_meV_per_atom": 64, "magnetic_order": "none"}, "notes_on_the_results": {"notes": ["Relaxing moves the nearest atoms: 8 Ga by 0.10 to 0.43 Å inwards; 4 Ru by 0.03 Å outwards on average. The distances that shorten by 0.4 Å or more, to under 3.6 Å, are 1 Ru–Zr from 3.49 to 2.93 Å, 4 Ru–Zr from 3.49 to 3.05 Å and 4 Ga–Ga from 3.83 to 3.23 Å.", "The vacancy is set against the supercell relaxed without it, which lies 0.07 eV under the undistorted crystal. A learned potential (PET-OMat) gave DFT its first guess, and found no other low minimum by pushing the atoms around this vacancy. From the undistorted crystal, DFT reached the same energy."]}, "run_times": {"this_property": ["The learned potential PET-OMat, relaxations of a supercell with a vacancy (57 atoms, 1 defect position): 39 s on 16 vCPUs (Intel Xeon).", "r²SCAN relaxation in a fixed cell, 3 runs (25 k-points): from 2.0 min (58 atoms, 7 steps) to 2.5 min (57 atoms, 10 steps) on 16 vCPUs (Intel Xeon), summing to 6.7 min.", "r²SCAN single point, 8 runs: from 44 s (29 atoms, 400 k-points) to 6.1 min (57 atoms, 200 k-points) on 16 vCPUs (Intel Xeon), summing to 22 min.", "r²SCAN single point (29 atoms, 50 k-points): 28 s on 4 vCPUs (Intel Xeon).", "Together these used 8.0 vCPU-hours.", "Its runs, timed or not, include those on the perfect crystal, but not any shared ones behind its element's energy."]}}